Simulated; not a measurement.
{"formula": "Pd6AgSn", "space_group": "P4/mmm", "property": "electric field gradients and quadrupole couplings", "method": {"name": "r²SCAN", "program": "our DFT code", "known_error": "In our tests on 74 crystals, 83 quadrupole couplings of various elements lay typically 10% from the measured ones, and within 25% four times in five, though small ones can be far off."}, "notes": ["The gradients are for atoms at rest. Vzz is the tensor's principal value of largest size. A coupling is the size of eQVzz/h, for the isotope's tabulated quadrupole moment Q (Stone, IAEA, INDC(NDS)-0833, 2021). A site's number counts its element's sites in the structure's order.", "Spin–orbit coupling is left out, which can move the gradients at and beside Sn. In our tests it moved some heavy elements' by next to nothing, and Bi's in Bi₂Se₃ by over half."], "caution": "Some of these results are doubtful; see the notes after them.", "values": {"sites": {"Pd1": {"Vzz_1e21_V_per_m2": 1.72, "asymmetry": 0.0, "Vzz_axis": "along c", "isotope": "105Pd", "quadrupole_coupling_size_MHz": 27.4, "highest_NQR_line_MHz": 8.22}, "Pd2": {"Vzz_1e21_V_per_m2": -4.15, "asymmetry": 0.0, "Vzz_axis": "along c", "isotope": "105Pd", "quadrupole_coupling_size_MHz": 66.2, "highest_NQR_line_MHz": 19.8}, "Pd3": {"Vzz_1e21_V_per_m2": -4.01, "asymmetry": 0.63, "Vzz_axis": "at right angles to c", "isotope": "105Pd", "quadrupole_coupling_size_MHz": 63.9, "highest_NQR_line_MHz": 18.0}, "Ag": {"Vzz_1e21_V_per_m2": 1.24, "asymmetry": 0.0}, "Sn": {"Vzz_1e21_V_per_m2": -3.49, "asymmetry": 0.0}}}, "structure": {"cell": {"a": 4.063, "c": 7.628}, "sites": [["Pd", "1a", 0, 0, 0], ["Pd", "1b", 0, 0, 0.5], ["Pd", "4i", 0, 0.5, 0.2525], ["Ag", "1c", 0.5, 0.5, 0], ["Sn", "1d", 0.5, 0.5, 0.5]], "relaxed_in": "r²SCAN", "starting_structure": "a calculated one from the Alexandria database"}, "ground_state": {"method": "r²SCAN", "program": "our DFT code", "energy_above_hull_meV_per_atom": 30, "magnetic_order": "none"}, "notes_on_the_results": {"notes": ["By Löwdin's projections, Pd1's d orbitals hold 9.40 electrons, and dxy + dx²−y² − (dxz + dyz)/2 − dz² is +0.05, with z along the axis of Vzz; Pd2's d orbitals hold 9.37 electrons, and dxy + dx²−y² − (dxz + dyz)/2 − dz² is −0.04, with z along the axis of Vzz; Pd3's d orbitals hold 9.40 electrons, and dxy + dx²−y² − (dxz + dyz)/2 − dz² is −0.03, with z along the axis of Vzz. These counts move charge from anions to cations, so they compare only between sites with like neighbours, and to about 0.03 electron. A positive imbalance makes Vzz more positive, but uneven p orbitals, which aren't counted, often outweigh it.", "The gradient at Pd1, Pd2 and Pd3 is what is left of large parts that cancel. In our repeats of gradients over 0.3 × 10²¹ V/m² that passed our other checks, our DFT code's and VASP's sizes differed by over a quarter at 3 of 36 sites of Pd and 12 of 55 of Pt.", "At Ag and Sn, a coarser mesh of k-points may change the gradient by up to a quarter, or by 0.04 × 10²¹ V/m² where it is small."]}, "run_times": {"this_property": ["Our DFT code, r²SCAN single point with electric field gradients (8 atoms, 3,150 k-points): 19 s on 16 vCPUs (AMD EPYC).", "Our DFT code, r²SCAN single point with electric field gradients (8 atoms, 1,452 k-points): 41 s on 4 vCPUs (Intel Xeon).", "Our DFT code, r²SCAN single point (8 atoms, 720 k-points): 33 s on 4 vCPUs (Intel Xeon).", "Together these used 10 vCPU-minutes."]}}